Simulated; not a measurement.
{"formula": "Cu2MgSnTe4", "space_group": "I-4", "property": "point defect", "of": {"defect": "Te vacancy"}, "method": {"name": "HSE06 supercell at one k-point, with the atoms held where r²SCAN+rVV10 left them after a search in PBEsol, and corrected for its size", "program": "VASP 6.6.1, with our DFT code for the band gap and the permittivities, and pydefect 0.10.1 for the correction", "known_error": "Seven anion vacancies' levels were 0.5 eV from measured ones on average."}, "notes": ["The remaining notes are on the crystal's structure and ground state.", "The ground state's two gaps alone don't show whether spin–orbit coupling has inverted the bands.", "r²SCAN+rVV10 puts Cu's and Ag's filled d levels too high, so such a compound's gap is typically 0.6 to 1.1 eV too narrow, and can close.", "With spin–orbit coupling a gap in r²SCAN+rVV10 is usually too narrow, unless the bands are inverted, so it needn't be nearer the real one than the gap without."], "caution": "Some of these results are doubtful; see the notes after them.", "structure": {"cell": {"a": 6.178, "c": 12.358}, "sites": [["Cu", "2a", 0, 0, 0], ["Cu", "2c", 0, 0.5, 0.25], ["Mg", "2b", 0, 0, 0.5], ["Sn", "2d", 0, 0.5, 0.75], ["Te", "8g", 0.2196, 0.2509, 0.1233]], "relaxed_in": "r²SCAN+rVV10", "starting_structure": "a calculated one from the Open Quantum Materials Database"}, "values": {"host_band_gap_eV": 0.71, "stable_charges": [0], "further_charges_may_be_stable": true, "transition_levels": []}, "ground_state": {"method": "r²SCAN+rVV10", "program": "our DFT code", "energy_above_hull_meV_per_atom": 30, "magnetic_order": "none"}, "notes_on_the_results": {"notes": ["Charges from +2 to 0 were calculated, in a supercell of 48 atoms whose images lie 11.6 Å apart. There, at one mean-value k-point, away from Γ, VASP relaxed six defect structures with PBEsol, and then, with r²SCAN+rVV10, the best at each charge that the defect held. A relaxation stops, often at its first step in the second functional, once it is predicted to gain under 4 meV more in the first or 8 meV in the second, and that gain is counted. One that runs out of steps may have up to 50 meV left. The size correction (after Kumagai and Oba) uses a static permittivity of 11.8 to 12.0 by axis, from our DFT code's perturbation theory with r²SCAN. That functional gives this crystal a direct gap of only 0.30 eV, so the permittivity is a rough one, from a coarse k-mesh that avoids the points of high symmetry.", "VASP then ran HSE06 on one of the defect's structures and on the perfect cell, with the atoms held. Those are the states that were stable in r²SCAN or might become so, and the hybrid hasn't tested any other charge. The valence-band top is the perfect cell's highest level, moved by r²SCAN's step from its k-point to the true top, and the gap of 0.7 eV is HSE06's by our DFT code. These values leave out spin–orbit coupling, which narrows the ground state's gap by 0.15 eV.", "The defect is neutral at every Fermi level, with no level found in the gap. No positive state was found to be stable in the gap. No negative state was found to be stable in the gap.", "Counting from the valence-band top, the study from r²SCAN+rVV10's energies, in the same gap, has no level in the gap.", "At a charge of 0, its 2 nearest Cu (at first 2.57 Å away) move about 0.6 Å outwards, its nearest Mg (at first 2.77 Å away) moves about 0.05 Å outwards, and its nearest Sn (at first 2.80 Å away) moves about 0.6 Å inwards.", "No run was made at a negative charge, since the search stops where PBEsol shows no level of the defect's own for more electrons, so such a state isn't ruled out."]}, "run_times": {"this_property": ["Our DFT code, r²SCAN single point, 2 runs (8 atoms): 8 s (36 k-points) and 13 s (144 k-points) on 4 vCPUs (AMD EPYC).", "Our DFT code, r²SCAN single point with band energies, 3 runs (8 atoms, 5×5×5 k-mesh): from 11 s (bands at 3 k-points) to 29 s (bands at 80 k-points) on 4 vCPUs (AMD EPYC), summing to 53 s.", "Our DFT code, HSE06 single point with band energies, 2 runs (8 atoms, 75 k-points): 70 s (bands at 3 k-points) and 91 s (bands at 2 k-points) on 16 vCPUs.", "Our DFT code, HSE06 single point (8 atoms, 75 k-points): 54 s on 16 vCPUs (Intel Xeon).", "Our DFT code, r²SCAN single point with band energies (8 atoms, 75 k-points, bands at 4 k-points): 14 s on 4 vCPUs (Intel Xeon).", "Our DFT code, r²SCAN DFPT permittivity and Born charges with their ground state (8 atoms, 32 k-points): 14 min on 4 vCPUs (Intel Xeon).", "Our DFT code, r²SCAN DFPT Γ-point phonons with their ground state (8 atoms, 32 k-points): 14 min on 16 vCPUs (Intel Xeon).", "pydefect, finite-size charge corrections, 3 runs: 3 to 4 s each on 4 vCPUs, summing to 10 s.", "Its runs, timed or not, include those on the perfect crystal, and the semilocal search for the defect's structures."]}}